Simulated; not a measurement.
{"formula": "Ti4CrAu3", "space_group": "P4/mmm", "property": "orbital make-up of the electronic states", "method": {"name": "r²SCAN, with Löwdin's projections of the states", "program": "our DFT code", "known_error": "In our tests on 61 crystals, our DFT code and VASP agreed within 0.05 eV on a centre and 1 point on a share nine times in ten, but another choice of orbitals often changes a share by 10 to 60% of itself, and typically moves a centre by 0.1 eV, or by 0.3 for an early metal's d and 0.7 for a metal's p."}, "notes": ["Our DFT code projects the states on free atoms' orbitals, made orthogonal by Löwdin's method, and our own script averages over energy, so counts and shares are approximate.", "A shell's centre is the mean energy of the middle 80% of its filled states, over all its element's atoms, and its marks are the means around their 10% and 90% points. Its count includes its share of the bonds, so a formally empty shell has one too.", "Energies are from the Fermi level, and states are counted down to −12 eV, or −17 for Ti 3d and Cr 3d. A shell may have gaps between its marks, so its centre is a mean and needn't be a level. Weight in a distant band can pull a mark far out, and the centre too.", "Densities of states are of both spins, and are converged to about 5%, except beside narrow peaks and in dips. Those at the Fermi level are averaged over about 0.1 eV, so beside a steep edge they take in its tail.", "The rest of the states lies in shells that aren't named, such as most elements' outer s, or in no orbital, as between the atoms. Most metals' empty p shells aren't projected on, so their neighbours' counts and shares take in part of that weight.", "These states are calculated without spin–orbit coupling, which would split Au 5d.", "The remaining notes are on the crystal's structure and ground state.", "r²SCAN puts the magnetic metals Cr, Fe and Co too low in energy beside many of their compounds, so one that has been made can seem unstable, most of all where that element is among its competing phases.", "r²SCAN can give a metal moments that are too large, or that the real one lacks, and can choose the wrong order."], "caution": "The crystal's structure or ground state is in some doubt; see the notes after the results.", "structure": {"cell": {"a": 3.025, "c": 14.266}, "sites": [["Ti", "2g", 0, 0, 0.1054], ["Ti", "2g", 0, 0, 0.3678], ["Cr", "1c", 0.5, 0.5, 0], ["Au", "1d", 0.5, 0.5, 0.5], ["Au", "2h", 0.5, 0.5, 0.2312]], "relaxed_in": "r²SCAN", "starting_structure": "a calculated one from the Alexandria database"}, "values": {"filled_shells": {"Ti 3d": {"electrons_per_atom": 2.9, "centre_eV": -1.72, "lower_mark_eV": -5.3, "upper_mark_eV": -0.3}, "Cr 3d": {"electrons_per_atom": 5.2, "centre_eV": -1.74, "lower_mark_eV": -3.0, "upper_mark_eV": -0.7}, "Au 5d": {"electrons_per_atom": 9.6, "centre_eV": -5.27, "lower_mark_eV": -6.3, "upper_mark_eV": -3.7}}, "states_at_the_fermi_level_per_eV_per_atom": 0.67, "mean_states_per_eV_per_atom_in_ranges_from_the_fermi_level": {"−1.5 to 0 eV": 0.91, "−0.3 to 0 eV": 0.82, "0 to 0.3 eV": 0.63, "0 to 1.5 eV": 1.03}, "shares_at_the_fermi_level_percent": {"Ti 3d": 63, "Cr 3d": 13, "Au 5d": 6, "the rest": 18}, "states_at_the_fermi_level_per_eV_per_atom_of_its_element": {"Ti 3d": 0.85, "Cr 3d": 0.7, "Au 5d": 0.11}}, "ground_state": {"method": "r²SCAN", "program": "our DFT code", "energy_above_hull_meV_per_atom": 67, "magnetic_order": "antiferromagnetic", "kind_of_order_is_decided_in_this_method": false}, "notes_on_the_results": {"notes": ["Within 1.5 eV of the Fermi level the density of states, per eV and atom and averaged over about 0.1 eV, is highest (1.42) at the upper end of that range. Within 1.5 eV of the Fermi level it is lowest (0.62) at +0.10 eV.", "The remaining notes are on the crystal's structure and ground state.", "The magnetic order is undecided, since the lowest states are too close to rank with confidence."]}, "run_times": {"this_property": ["Our DFT code, r²SCAN single point with density of states (16 atoms, 432 k-points, 1,452-point k-mesh for the density of states, spin-polarised): 71 s on 16 vCPUs (AMD EPYC)."]}}